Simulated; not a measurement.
{"step": "CH3CHCH* → CH3CHC* + H*", "face": "Al₃Ti(110)", "about": "Part of a network of reactions for the thermal atomic layer deposition of Al3Ti on itself. The slab was cut from the crystal at rev-vdW-DF2's lattice (a = 3.833, c = 8.610 Å), and is 8.1 Å thick, with its lowest 57% of atoms held and Al outermost. In rev-vdW-DF2 it had the lowest surface energy of 23 endings of 9 low-index faces that aren't polar, each in its smallest cell, at chemical potentials midway between those of the film's equilibria with its two neighbouring solids. In rev-vdW-DF2's tests of this slab with Cl, CO and an adatom, a finer k-mesh than the energies' moved an energy of adsorption by up to 0.03 eV (1.9%), a wider cell (where the site was the same) by 0.007 eV (0.5%), and more held layers by 0.07 eV (4.5%), where the percentages are of those energies' mean size.", "method": "Plane-wave PAW DFT in our DFT code. rev-vdW-DF2 made the structures and vibrations, from starts that learned potentials proposed, and r²SCAN+rVV10, optB88-vdW and RPBE are single points on those structures. optB88-vdW is close kin to rev-vdW-DF2, so their agreement shows little, and RPBE has no dispersion, so it binds large fragments too weakly. A star marks what is adsorbed. Each fragment is alone in its cell on a clean face, where a film that grows is crowded and rough. Energies are electronic, with no zero-point energy unless they say so. The slab is Al66Ti18, with its lowest 48 atoms held, in a cell of 1.40 nm² by 25 Å, with a dipole correction. Its k-mesh is 2×2 shifted for structures and 3×3 shifted for energies, which are extrapolated from a Gaussian smearing of 0.2 eV. Each energy had a search for lower electronic states. rev-vdW-DF2's also tested for a magnet, and the other methods have spin only where it found one. Wavenumbers are with the slab held still, so by the reduced mass the stretch of a bond to one of its atoms is too low, by up to about half where that atom is much the lighter. Reactants and products are each at their lowest found, and apart, from runs that aren't among those timed here. Atoms count as bonded within 1.22 times the sum of their covalent radii plus 0.1 Å, and hollows of different stacking aren't told apart.", "search": "The learned potential PET-MAD began 18 scans and 40 guesses with the bonds half made, and refined the lowest, which it also tried at 24 other places. Another learned potential climbed from 32 copies of the lowest tops. DFT tried 1 of the lowest paths, and a lower one may exist. Moves between sites and conformers are taken to be faster than the step. One calculator jumped between all these structures, which is the likely cause of any warning on its trajectory's energy.", "known_errors": ["Against 15 barriers of small molecules on Ru, Rh, Ir and NiAl, derived from measurements (three are those of functionals that match molecular beams, one of them RPBE), the mean absolute error was 0.41 eV (46% of the mean size) in rev-vdW-DF2, 0.50 (55%) in r²SCAN+rVV10, 0.35 (39%) in optB88-vdW and 0.16 (18%) in RPBE. On average rev-vdW-DF2 put the 7 from the gas 0.56 eV (77%) too low, the 5 splittings on the surface 0.29 eV (31%) too low and the 3 recombinations 0.28 eV (22%) too high. In rev-vdW-DF2, 29 differences between them of over 0.2 eV (0.87 on average) were 58% off, and 86% had the right sign. So rev-vdW-DF2 missed our pass mark (0.2 eV and 25%, with differences under 50% off and 85% right in sign). RPBE met it. Trends between faces are barely tested. No measured case had a halogen, a precursor or a large ligand, or was on Mo or a silicide.", "A random 162 steps were searched again on PET-MAD alone, about three times as hard and from another seed. In rev-vdW-DF2 its top was over 0.1 eV lower (about 14% of a typical barrier) in 24, and that much higher in 11. Only 10 of the lower ones were converged saddles that lead to the products, and those were at most 0.5 eV lower.", "As a test of the program alone, VASP made r²SCAN+rVV10 single points on the same structures for 1099 steps of smaller fragments without spin. Its barriers differed from our DFT code's by a mean 0.004 eV (0.6% of their mean size), and by at most 0.03."], "outcome": "The top is a saddle that was converged on DFT's forces, with a negative curvature along its mode. DFT relaxations from its two sides gave the structures before and after it. Those could stop at 0.05 eV/Å, so either may be a shelf and no true minimum.", "top_above_the_reactants_eV": {"rev-vdW-DF2": 0.4, "r²SCAN+rVV10": 0.46, "optB88-vdW": 0.41, "RPBE": 0.46, "range": "0.06 eV, 14% of their mean size (0.06 eV without RPBE)"}, "reaction_energy_eV": {"rev-vdW-DF2": 0.06, "r²SCAN+rVV10": 0.13, "optB88-vdW": 0.03, "RPBE": 0.26, "range": "0.23 eV, 192% of their mean size (0.10 eV without RPBE)", "signs": "too near zero to tell"}, "rates": {"about": "By transition-state theory, at kT/h over the highest in free energy of the top and the two sides, with no tunnelling, diffusion or count of equivalent paths. Where two fragments meet, a constant is per site, and is to be multiplied by both coverages. The adsorbate's atoms vibrate harmonically on a rigid slab, with imaginary modes and those under 50 cm⁻¹ raised to that, which understates the entropy of what is loosely bound.", "°C": [200, 300, 400], "forward": {"rev-vdW-DF2_zero_point_change_to_the_top_eV": -0.16, "rev-vdW-DF2_prefactor_over_the_top_at_300_°C_per_s": "7.1e+12", "log10_rate_constant_per_s": {"rev-vdW-DF2": [10.2, 10.7, 11.1], "r²SCAN+rVV10": [9.6, 10.2, 10.7], "optB88-vdW": [10.1, 10.6, 11.0], "RPBE": [9.6, 10.2, 10.7], "range": [0.6, 0.5, 0.4], "range_without_RPBE": [0.6, 0.5, 0.4]}}, "backward": {"rev-vdW-DF2_zero_point_change_to_the_top_eV": -0.06, "rev-vdW-DF2_prefactor_over_the_top_at_300_°C_per_s": "1.5e+13", "log10_rate_constant_per_s": {"rev-vdW-DF2": [10.1, 10.7, 11.1], "r²SCAN+rVV10": [10.3, 10.8, 11.3], "optB88-vdW": [9.7, 10.3, 10.8], "RPBE": [11.7, 12.0, 12.2], "range": [2.0, 1.7, 1.4], "range_without_RPBE": [0.6, 0.5, 0.5]}}}, "in_rev-vdW-DF2": {"apart": {"CH3CHCH*": "C to 2 Al and 1 Ti; H to 1 Ti; C to 1 Al", "CH3CHC*": "C to 2 Al and 1 Ti", "H*": "H to 2 Al and 1 Ti"}, "along_the_path": {"before": {"eV_against_the_top_on_the_structures_mesh": -0.39, "parting_C1–H2_Å": 1.15, "bonded": "C to 2 Al and 1 Ti; H to 1 Ti; C to 1 Al"}, "top": {"eV_against_the_top_on_the_structures_mesh": 0.0, "parting_C1–H2_Å": 1.67, "bonded": "C to 2 Al and 1 Ti; H to 1 Al and 1 Ti; C to 1 Al"}, "after": {"eV_against_the_top_on_the_structures_mesh": -0.17, "parting_C1–H2_Å": 2.33, "bonded": "C to 2 Al and 1 Ti; H to 2 Al and 1 Ti; C to 1 Al"}}, "at_the_top": {"bonds_to_the_slab_Å": {"C1–Al(s)": [1.99, 2.06], "C1–Ti(s)": [2.14], "H2–Ti(s)": [1.83], "H2–Al(s)": [1.92], "C3–Al(s)": [2.22]}, "own_bonds_Å": {"C1–C3": 1.4, "C3–H4": 1.11, "C3–C5": 1.51, "C5–H6": 1.1, "C5–H7": 1.1, "C5–H8": 1.1}, "bader_charge_e": -2.1, "bader_charges_e": {"C1": -1.37, "H2": -0.49, "C3": -0.28, "H4": 0.01, "C5": 0.03, "H6": 0.01, "H7": -0.01, "H8": 0.01}, "work_function_eV": {"clean": 4.3, "with_it": 4.07}, "d_band_centre_of_the_bonded_atoms_when_clean_eV": 1.23, "largest_move_of_a_slab_atom_Å": 0.21, "wavenumbers_cm-1": "607i 86 105 165 227 280 369 426 519 543 763 892 1000 1056 1224 1348 1370 1372 1420 1438 2902 2904 2962 2997", "structure_Å": "C1 0.00 0.00 0.75; H2 -0.54 1.57 0.54; C3 0.74 -0.23 1.92; H4 1.52 0.52 2.18; C5 0.32 -1.12 3.06; H6 1.20 -1.52 3.60; H7 -0.29 -1.97 2.71; H8 -0.28 -0.55 3.80; Ti(s) 0.06 1.05 -1.11; Al(s) -1.43 -1.21 0.06; Al(s) 1.57 -1.15 0.08; Al(s) -1.27 3.25 -0.01"}}, "run_times": ["a search for a fragment's poses with the learned potential PET-MAD (92 atoms): 507 s on 16 vCPUs (AMD EPYC).", "a search for a step's saddles with the learned potential PET-MAD (92 atoms): 1,366 s on 16 vCPUs (Intel Xeon).", "rev-vdW-DF2 search for a saddle and its ends in our DFT code, with the learned potential PET-MAD choosing the steps (92 atoms): 347 s on 16 vCPUs (AMD EPYC).", "rev-vdW-DF2 relaxation of a slab in our DFT code (84 atoms): 22 s on 16 vCPUs (AMD EPYC).", "rev-vdW-DF2 single point on a slab in our DFT code, with a search for lower electronic states, 3 runs (84 to 92 atoms): 16 to 228 s each on 16 vCPUs (AMD EPYC).", "r²SCAN+rVV10 single point on a slab in our DFT code, with a search for lower electronic states, 2 runs (84 to 92 atoms): 87 to 146 s each on 16 vCPUs (AMD EPYC).", "optB88-vdW single point on a slab in our DFT code, with a search for lower electronic states, 2 runs (84 to 92 atoms): 23 to 44 s each on 16 vCPUs (AMD EPYC).", "RPBE single point on a slab in our DFT code, with a search for lower electronic states, 2 runs (84 to 92 atoms): 21 to 28 s each on 16 vCPUs (AMD EPYC).", "searches for saddles and their ends with a learned potential, and not DFT (92 atoms): 20 s on one shared H100.", "rev-vdW-DF2 force constants of an adsorbate by finite differences in our DFT code, 2 runs (92 atoms): 233 to 1,314 s each on 16 vCPUs (AMD EPYC, Intel Xeon)."]}